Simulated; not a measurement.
{"formula": "KVCl4", "space_group": "I4_1/amd", "property": "refractive index and optical absorption", "method": {"name": "r²SCAN+U+rVV10 by independent particles, moved to HSE06's gap, without excitons, local fields, phonons or spin–orbit coupling", "program": "dft", "known_error": "We have no test on magnets, and in our tests on 54 other crystals with direct gaps over 1.2 eV, it missed the refractive index measured below the gap by 3% on average."}, "notes": ["In a magnet one shift for all transitions is crude, and those within an ion's own shell, which colour many such crystals, are missing.", "The onsets share the error of HSE06's gap. In our tests on 44 magnetic insulators of 3d metals, HSE06 missed the measured gap, mostly an edge of absorption, by 0.7 eV on average, and was usually too wide.", "The remaining notes are on the crystal's structure and ground state.", "In our tests on five chlorides and bromides, the gap in r²SCAN with a U was up to 1.5 eV too narrow.", "r²SCAN+U+rVV10 can choose the wrong magnetic order, or give one to a crystal that really has none."], "caution": "The crystal's structure or ground state is in some doubt; see the notes after the results.", "values": {"refractive_index_at_long_wavelengths": 1.63, "electronic_permittivity": 2.66, "refractive_index_at_589_nm": 1.66, "refractive_index_at_589_nm_by_polarisation": {"across c": 1.65, "along c": 1.69}, "birefringence_at_long_wavelengths": 0.035, "birefringence_at_589_nm": 0.04, "abbe_number": 25, "onset_of_direct_absorption_at_1_per_μm_eV": 3.48, "onset_above_band_gap_eV": 0.05, "onset_of_direct_absorption_at_10_per_μm_eV": 3.81, "direct_absorption_at_589_nm_per_μm": 0, "efficiency_of_an_ideal_solar_cell_0.5_μm_thick_by_direct_absorption_percent": 1.3}, "structure": {"origin_choice": 2, "cell": {"a": 9.652, "c": 8.15}, "sites": [["K", "4a", 0, 0.75, 0.125], ["V", "4b", 0, 0.25, 0.375], ["Cl", "16h", 0, 0.0664, 0.208]], "relaxed_in": "r²SCAN+U+rVV10 (U = 1 eV on V)", "starting_structure": "a calculated one from the Alexandria database"}, "ground_state": {"method": "r²SCAN+U+rVV10", "program": "dft", "energy_above_hull_meV_per_atom": 95, "magnetic_order": "ferromagnetic", "kind_of_order_is_decided_in_this_method": false}, "notes_on_the_results": {"notes": ["Every transition is moved up by 1.28 eV, which makes the least direct gap 3.43 eV, as in HSE06. That is also its band gap.", "The transition across r²SCAN+U+rVV10's least direct gap, at Γ, is forbidden or nearly so: its Kane energy 2|p|²/m is under 0.01 eV. The first transition at that point whose mean Kane energy is 1 eV or more lies 2.88 eV higher.", "Some polarisation reaches 1 per μm at 3.46 eV, and at 3.65 eV all of them do, a spread of 0.18 eV. By axis, it is first reached at 3.65 eV across c and 3.46 eV along c.", "Up to 10 eV, the mean ε₂, smoothed by 0.1 eV, has 5 peaks, of which the lowest in energy and the most prominent are 0.78 at 3.8 eV, 1.5 at 5.6 eV, 3.7 at 6.9 eV and 2.9 at 7.9 eV.", "The remaining notes are on the crystal's structure and ground state.", "The magnetic order is undecided, since the lowest states are too close to rank with confidence.", "The gap depends on the order: in r²SCAN+U+rVV10 and on the same k-points, another state, with opposed spins and no net moment, has a gap that is 0.23 eV wider."]}, "run_times": {"this_property": ["HSE06 single point with band energies (12 atoms, 3×3×3 k-mesh, bands at 6 k-points, spin-polarised): 32 s on 16 vCPUs (Intel Xeon).", "r²SCAN+U+rVV10 single point with independent-particle optics (12 atoms, 5×5×5 k-mesh, 129 bands, k·p interpolation between the k-points, spin-polarised): 58 s on 16 vCPUs (Intel Xeon).", "r²SCAN+U+rVV10 single point with independent-particle optics (12 atoms, 5×5×5 k-mesh, 1 k-point for the optics, 34 empty bands, spin-polarised): 30 s on 16 vCPUs (Intel Xeon).", "Together these used 32 vCPU-minutes."]}}